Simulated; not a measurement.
{"formula": "InGaSb2", "space_group": "I-42d", "property": "vacancy", "of": {"defect": "In vacancy", "charge": 0}, "method": {"name": "r²SCAN+rVV10 supercell, relaxed in a fixed cell", "program": "dft", "known_error": "In 25 pure metals the vacancy's energy was 0.3 eV from the measured one on average and up to 1.1 eV off, and five vacancies other than O's in compounds with a gap were 0.2 to 1.1 eV too low; no alloy or metallic compound was checked, and of magnetic compounds only two oxides, whose O vacancies were 0.3 and 0.9 eV too high."}, "notes": ["It is in a supercell of 64 atoms that repeats every 12.6 Å.", "In the compound the chemical potential of In is at most its element's, and wherever it is lower, the vacancy costs less by as much.", "The search can miss a lower form, in which a neighbouring anion moves into the empty site. Our studies of charges, which also began from that form, put 8 of 47 such vacancies 0.3 to 1.2 eV lower when neutral.", "This functional tends to spread holes that may really be localised, with a distortion and a deep level, and no starting structure was made to localise a single one.", "Only the neutral defect was calculated, though in a crystal with a gap a charged one may cost less.", "The values leave out spin–orbit coupling.", "The remaining notes are on the crystal's structure and ground state.", "The ground state's two gaps alone don't show whether spin–orbit coupling has inverted the bands.", "With spin–orbit coupling a gap in r²SCAN+rVV10 is usually too narrow, unless the bands are inverted, so it needn't be nearer the real one than the gap without."], "caution": "Some of these results are doubtful; see the notes after them.", "structure": {"cell": {"a": 6.322, "c": 12.56}, "sites": [["In", "4a", 0, 0, 0], ["Ga", "4b", 0, 0, 0.5], ["Sb", "8d", 0.2729, 0.25, 0.125]], "relaxed_in": "r²SCAN+rVV10", "starting_structure": "a calculated one from the Alexandria database"}, "values": {"formation_energy_with_its_atom_put_in_its_element_eV": 2.3, "the_same_with_no_atom_moved_eV": 3.2, "element_as": "fcc In (space group Fm-3m)", "change_of_net_moment_muB": null}, "ground_state": {"method": "r²SCAN+rVV10", "program": "dft", "energy_above_hull_meV_per_atom": 5, "magnetic_order": "none"}, "notes_on_the_results": {"notes": ["Relaxing moves the nearest atoms: 4 Sb by 0.41 Å inwards.", "It has no moment in this cell, where both spins share an odd number of electrons equally, though a lone vacancy would have at least one unpaired. The crystal's gap in r²SCAN+rVV10 is 0.28 eV, and the vacancy leaves 3.0 holes in the valence band or near it. Electrons or holes crowd the band of so small a cell, and an estimate of that, 0.34 eV, has been taken off the energy. Even so, the vacancy's energy can lie 0.5 eV from a lone one's.", "A learned potential (PET-OMat) gave DFT its first guess, and found no other low minimum by pushing the atoms around this vacancy. From the undistorted crystal, DFT reached the same energy. Two further starting structures for DFT had a new bond between two of the vacancy's anions. Those gave no clearly lower form.", "The remaining notes are on the crystal's structure and ground state.", "In r²SCAN+rVV10, a gap as narrow as this crystal's is often half the real one, or less."]}, "run_times": {"this_property": ["The learned potential PET-OMat, relaxations of a supercell with a vacancy (63 atoms, 1 defect position): 26 s on 16 vCPUs (Intel Xeon).", "r²SCAN+rVV10 relaxation in a fixed cell, 5 runs (9 k-points): from 48 s (64 atoms, 4 steps) to 1.9 min (63 atoms, 7 steps) on 16 vCPUs (AMD EPYC), summing to 6.2 min.", "r²SCAN+rVV10 single point, 10 runs (63 atoms): from 24 s (9 k-points) to 2.2 min (9 k-points, spin-polarised) on 16 vCPUs (AMD EPYC), summing to 14 min.", "r²SCAN+rVV10 single point, 2 runs (8 atoms): 11 s (72 k-points) and 18 s (6×6×6 k-mesh) on 4 vCPUs (AMD EPYC).", "Together these used 5.4 vCPU-hours.", "Its runs, timed or not, include those on the perfect crystal, but not any shared ones behind its element's energy."]}}